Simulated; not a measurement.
{"formula": "ScFePt2", "space_group": "P4/mmm", "property": "electric field gradients and quadrupole couplings", "method": {"name": "r²SCAN", "program": "dft", "known_error": "These runs use the DFT code's usual PAW data, as the ground state did."}, "notes": ["The gradients are for atoms at rest. Vzz is the tensor's principal value of largest size. A coupling is the size of eQVzz/h, for the isotope's tabulated quadrupole moment Q (Stone, IAEA, INDC(NDS)-0833, 2021).", "Spin–orbit coupling is left out, which can move the gradients at and beside Pt. In our tests it moved some heavy elements' by next to nothing, and Bi's in Bi₂Se₃ by over half.", "We haven't compared a gradient at Pt with measurement, so the known error doesn't cover it.", "The gradients are those of the magnetic state, whose order, uneven filling of the orbitals or slight distortion can give a site a gradient or an asymmetry that the structure's symmetry forbids. Where it makes a site's atoms differ, the largest is given. An NQR line leaves out the hyperfine field of that order, which would split it.", "The remaining notes are on the crystal's structure and ground state.", "r²SCAN puts the magnetic metals Cr, Fe and Co too low in energy beside many of their compounds, so one that has been made can seem unstable, most of all where that element is among its competing phases.", "r²SCAN can give a metal moments that are too large, or that the real one lacks, and can choose the wrong order."], "caution": "Some of these results are doubtful; see the notes after them.", "values": {"sites": {"Sc": {"Vzz_1e21_V_per_m2": -1.01, "asymmetry": 0.0, "isotope": "45Sc", "quadrupole_coupling_size_MHz": 5.37, "highest_NQR_line_MHz": 1.15}, "Fe": {"Vzz_1e21_V_per_m2": 12.0, "asymmetry": 0.0}, "Pt": {"Vzz_1e21_V_per_m2": 15.6, "asymmetry": 0.55, "Vzz_axis": "along c"}}}, "structure": {"cell": {"a": 4.051, "c": 3.746}, "sites": [["Sc", "1a", 0, 0, 0], ["Fe", "1c", 0.5, 0.5, 0], ["Pt", "2e", 0, 0.5, 0.5]], "relaxed_in": "r²SCAN", "starting_structure": "a calculated one from the Alexandria database"}, "ground_state": {"method": "r²SCAN", "program": "dft", "energy_above_hull_meV_per_atom": 69, "magnetic_order": "antiferromagnetic"}, "notes_on_the_results": {"notes": ["By Löwdin's projections in the DFT code, Pt's d orbitals hold 9.03 electrons, and dxy + dx²−y² − (dxz + dyz)/2 − dz² is −0.01, with z along the axis of Vzz. These counts move charge from anions to cations, so they compare only between sites with like neighbours, and to about 0.03 electron. A positive imbalance makes Vzz more positive, but uneven p orbitals, which aren't counted, often outweigh it.", "The gradient at Pt is what is left of large parts that cancel.", "At Sc and Fe, a coarser mesh of k-points may change the gradient by up to a quarter, or by 0.04 × 10²¹ V/m² where it is small."]}, "run_times": {"this_property": ["r²SCAN single point with electric field gradients (8 atoms, 3,000 k-points, spin-polarised): 58 s on 16 vCPUs (Intel Xeon).", "r²SCAN single point with electric field gradients on a coarser k-mesh as a check (8 atoms, 1,536 k-points, spin-polarised): 86 s on 4 vCPUs (Intel Xeon).", "r²SCAN single point (8 atoms, 648 k-points, spin-polarised): 2.2 min on 4 vCPUs (Intel Xeon).", "Together these used 30 vCPU-minutes."]}}